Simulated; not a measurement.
{"formula": "Cs2SiCl6", "space_group": "Fm-3m", "property": "spin–orbit splittings at the band edges", "method": {"name": "r²SCAN with spin–orbit coupling", "program": "dft", "known_error": "In our tests on 11 semiconductors with no atom heavier than tellurium, r²SCAN's split-off energies were typically 5% under the measured ones (in Carrier and Wei, arXiv:cond-mat/0403409), while its gaps are usually too narrow, and its spin splittings have had only one test against measurement (Sakano et al., arXiv:1205.3005)."}, "notes": ["The bands, and so the gap, were made self-consistent with spin–orbit coupling, with no atom moved.", "The crystal has an inversion, which with time reversal keeps every level twofold, so no band's spins are split.", "The remaining notes are on the crystal's structure and ground state.", "The gap of a halide in r²SCAN+rVV10 is typically 25 to 35% too narrow, by our tests."], "structure": {"cell": {"a": 10.085}, "sites": [["Cs", "8c", 0.25, 0.25, 0.25], ["Si", "4a", 0, 0, 0], ["Cl", "24e", 0.2213, 0, 0]], "relaxed_in": "r²SCAN+rVV10", "starting_structure": "a calculated one, made by putting other elements into a structure from the Materials Project or the Crystallography Open Database and relaxing it with the learned potential PET-OMat"}, "values": {"r²SCAN_gap_without_the_coupling_eV": 3.76, "r²SCAN_gap_with_the_coupling_eV": 3.73, "valence_top_at": "Γ", "conduction_bottom_at": "Γ", "valence_split_off_energy_eV": 0.069, "valence_spin_splitting_meV": 0, "valence_spin_splitting_coefficient_α_eV_Å": 0, "conduction_spin_splitting_meV": 0, "conduction_spin_splitting_coefficient_α_eV_Å": 0}, "ground_state": {"method": "r²SCAN+rVV10", "program": "dft", "energy_above_hull_meV_per_atom": 0, "magnetic_order": "none"}, "notes_on_the_results": {"notes": ["Without the coupling, the valence edge at Γ is a threefold level. With it, the edge there is fourfold, counting spins, and a twofold level lies 69 meV lower, which is the split-off energy.", "Without the coupling, the conduction edge isn't a threefold level that lies clear of the other bands, so it gets no split-off energy."]}, "run_times": {"this_property": ["r²SCAN single point, 2 runs (9 atoms): 4 s (6×6×6 k-mesh) and 6 s (4×4×4 k-mesh) on 4 vCPUs.", "r²SCAN single point with band energies, 2 runs (9 atoms, 4×4×4 k-mesh): 5 s (bands at 2 k-points) and 13 s (bands at 20 k-points) on 4 vCPUs (Intel Xeon).", "r²SCAN+SOC single point with band energies (9 atoms, 4×4×4 k-mesh, with a search for the band edges over many further k-points): 8 s on 16 vCPUs (Intel Xeon).", "Together these used 4.0 vCPU-minutes."]}}